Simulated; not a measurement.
{"formula": "CuAlTe2", "space_group": "I-42d", "property": "pair of antisites", "of": {"defect": "Al and Cu on each other's sites", "charge": 0}, "method": {"name": "r²SCAN+rVV10 supercell, relaxed in a fixed cell", "program": "dft", "known_error": "It wasn't checked against measurement; in seven tests a larger cell changed it by up to 0.34 eV, and may change it by more where the two atoms aren't neighbours or leave their sites."}, "notes": ["Two nearby atoms of unlike elements, from among Al, Cu and Te, were exchanged in a supercell of 64 atoms that repeats every 12.0 Å, and all atoms were relaxed in the fixed cell.", "Only the neutral defect was calculated, though in a crystal with a gap a charged one may cost less.", "The values leave out spin–orbit coupling.", "The remaining notes are on the crystal's structure and ground state.", "r²SCAN+rVV10 puts Cu's and Ag's filled d levels too high, so such a compound's gap is typically 0.6 to 1.1 eV too narrow, and can close.", "With spin–orbit coupling a gap in r²SCAN+rVV10 is usually too narrow, so it needn't be nearer the real one than the gap without."], "values": {"energy_to_exchange_two_nearby_atoms_eV": 0.98}, "structure": {"cell": {"a": 6.014, "c": 11.955}, "sites": [["Cu", "4a", 0, 0, 0], ["Al", "4b", 0, 0, 0.5], ["Te", "8d", 0.2408, 0.25, 0.125]], "relaxed_in": "r²SCAN+rVV10", "starting_structure": "a calculated one from the Materials Project"}, "ground_state": {"method": "r²SCAN+rVV10", "program": "dft", "energy_above_hull_meV_per_atom": 0, "magnetic_order": "none"}, "notes_on_the_results": {"notes": ["The cheapest pair that stays exchanged is Al–Cu (4.25 Å), whose exchange takes 0.98 eV.", "The mean distance to the atoms that were nearest to each site goes from 2.63 to 2.55 Å with Cu on Al's site (4 Te) and from 2.57 to 2.65 Å with Al on Cu's site (4 Te).", "The crystal's gap in r²SCAN+rVV10 is 1.70 eV, and the swap leaves no level deep in it, and no free electrons or holes.", "A learned potential (PET-OMat) gave DFT its first guesses, and found no other low minimum by pushing the atoms around this pair, leaving aside any in which it goes back. Also relaxed: Al–Cu (4.24 Å), 0.01 eV higher; Al–Te (4.93 Å), 4.81 eV higher; Cu–Te (5.03 Å), 4.88 eV higher; Al–Te (4.95 Å), 5.27 eV higher; Al–Te (5.00 Å), 5.33 eV higher. Cu–Te (2.57 Å), Al–Te (2.63 Å) and Cu–Te (4.97 Å) don't count, since on relaxing one of the two atoms goes back to its own site. A further pair was relaxed only with that potential, which can't rule out Cu–Te (4.98 Å)."]}, "run_times": {"this_property": ["The learned potential PET-OMat, relaxations of a supercell with an antisite pair, 2 runs (64 atoms): 33 s (4 defect positions) and 1.7 min (6 defect positions) on 16 vCPUs (AMD EPYC).", "r²SCAN+rVV10 relaxation in a fixed cell, 12 runs (64 atoms, 9 k-points): from 72 s (5 steps) to 7.0 min (30 steps) on 16 vCPUs, summing to 29 min.", "r²SCAN+rVV10 single point, 22 runs (64 atoms): from 48 s (16 k-points) to 2.8 min (9 k-points, spin-polarised) on 16 vCPUs, summing to 34 min.", "r²SCAN+rVV10 single point, 2 runs (8 atoms): 14 s (128 k-points) and 14 s (72 k-points) on 4 vCPUs (AMD EPYC).", "Together these used 18 vCPU-hours.", "Its runs, timed or not, include those on the perfect crystal."]}}